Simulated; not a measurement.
{"material": "amorphous Si₈₀Na₁₅Zn₅ oxide", "family": "silicate glasses and oxynitrides", "design": {"base": "Si", "second": "Na", "second_percent": 15, "third": "Zn", "third_percent": 5, "fourth": null, "fourth_percent": 0, "nitrogen": 0}, "nominal_atomic_percent": {"Na": 5.5, "O": 63.3, "Si": 29.36, "Zn": 1.83}, "method": "One cell of this glass, which learned potentials quenched from the melt and DFT then relaxed. One cell's values scatter about the glass's. Springs kept the hot anions from pairing. So fast a quench leaves more disorder than a real glass has, and the composition may really crystallise or unmix. VASP then calculated the cells in r²SCAN+rVV10 at one k-point, without spin. A cell counts as relaxed if no force is over 0.15 eV/Å. A learned potential proposes how the ions follow a strain or a field, and directions in which it slides are pinned. That can leave one cell's modulus a fifth too high. The moduli are Voigt's averages, an upper bound. Neighbours are counted within 1.32 times the cation's usual distance to its three nearest anions, and their means are over the cations. The mean bond length averages each kind of bond's median. The formation energy is from the elements' crystals and molecules, whose runs had their own cutoff and k-meshes, with no correction. The electrons' responses are plain r²SCAN's. The spectrum is of independent electrons on a finer mesh, with the empty bands raised by HSE06's shift. Tauc's line is fitted where α is 30,000 to 200,000 per cm, and no gap is given where it ends well below the cells' lowest transitions. The index is at 633 nm, from ε∞ in a finite field, with that spectrum's dispersion.", "check_against_measurements": {"summary": "Against measurements on dense films and bulk glasses of oxides and oxynitrides, this method's mean error, and its root-mean-square error in a change, were: density 1% low and 5% (45 cases); Young's modulus 18% low and 21% (29 cases); index 1% high and 3% (34 cases); dielectric constant κ 3% low and 37% (76 cases); Tauc gap 13% low and 23% (31 cases, and 1 with no value). Over amorphous materials of all sorts, they were 1% high and 2% for 50 bond lengths, and 1% high and 13% for 53 coordination numbers. No formation energy or thermal conductivity was compared.", "properties": {"density": {"bar": "met", "least_change_taken_as_resolved": "12%"}, "Young's modulus": {"bar": "missed, with an error in a change of 21% (23% among films), against a bar of 11% and 64% for predicting no change", "least_change_taken_as_resolved": "26%"}, "refractive index": {"bar": "missed, with an error in a change of 4.1% among films, against a bar of 3.5% and 19% for predicting no change", "least_change_taken_as_resolved": "7%"}, "dielectric constant κ": {"bar": "missed, with an error in a change of 37% (45% among films), against a bar of 15% and 90% for predicting no change", "least_change_taken_as_resolved": "45%"}, "Tauc gap": {"bar": "missed, with an error in a change of 23%, against a bar of 9% and 39% for predicting no change", "least_change_taken_as_resolved": "26%"}, "mean bond length": {"bar": "missed, with an error in a change of 2.7% among films, against a bar of 2% and 22% for predicting no change", "least_change_taken_as_resolved": "4%"}, "mean coordination number": {"bar": "missed, with an error in a change of 13% (15% among films), against a bar of 10% and 69% for predicting no change", "least_change_taken_as_resolved": "17%"}}}, "atoms_in_the_cell": {"Na": 6, "O": 65, "Si": 30, "Zn": 2}, "density_g_per_cm3": 2.522, "youngs_modulus_gpa": 62.119, "mean_coordination": 4.132, "mean_bond_length_angstrom": 1.79, "formation_energy_ev_per_atom": -2.84, "static_dielectric_constant": 5.031, "refractive_index": 1.516, "tauc_gap_ev": 6.056, "bulk_modulus_gpa": 36.186, "shear_modulus_gpa": 25.587, "electronic_dielectric_constant": 2.269, "hse06_gap_between_levels_at_gamma_ev": 5.171, "failures": [], "structure_from_the_learned_potential": {"cubic_cell_side_angstrom": 11.271, "positions_angstrom": {"Na": [[10.134, 2.09, 0.783], [3.078, 8.247, 4.975], [10.086, 3.033, 4.789], [4.011, 1.965, 8.177], [0.626, 11.01, 9.928], [0.328, 1.736, 7.903]], "O": [[8.57, 10.489, 0.133], [2.511, 8.457, 11.058], [6.385, 9.849, 2.445], [9.05, 3.917, 10.446], [7.473, 7.191, 4.508], [1.805, 3.957, 9.044], [4.682, 4.423, 0.016], [7.341, 8.398, 10.335], [6.743, 6.609, 7.03], [10.802, 3.556, 6.871], [10.147, 0.114, 8.618], [5.508, 5.744, 2.733], [0.352, 1.975, 10.234], [1.977, 9.151, 8.501], [9.612, 8.453, 1.707], [3.058, 3.599, 5.239], [7.433, 9.101, 6.296], [2.545, 2.917, 0.081], [8.519, 4.475, 7.901], [10.803, 1.736, 3.134], [4.689, 2.188, 1.449], [6.556, 3.857, 9.52], [10.67, 5.352, 8.956], [5.656, 6.407, 9.828], [8.315, 0.319, 6.682], [6.973, 6.114, 0.579], [6.793, 1.124, 2.758], [1.175, 10.345, 6.332], [5.352, 8.206, 0.71], [8.2, 10.646, 4.225], [9.845, 6.344, 11.261], [7.534, 10.732, 8.98], [3.334, 4.288, 2.241], [10.788, 8.958, 10.997], [9.921, 9.588, 5.92], [0.976, 5.413, 4.895], [0.141, 10.413, 3.946], [6.023, 10.568, 11.136], [0.31, 4.378, 11.219], [0.733, 7.115, 1.246], [3.399, 5.994, 4.309], [5.48, 3.506, 6.461], [4.209, 4.627, 8.703], [3.301, 10.527, 4.112], [2.104, 9.023, 2.371], [10.036, 6.555, 4.092], [2.456, 6.59, 9.273], [10.667, 11.019, 1.476], [8.236, 5.568, 2.646], [2.294, 0.525, 8.298], [6.797, 3.63, 1.827], [8.188, 1.967, 8.781], [5.274, 2.909, 3.901], [5.732, 10.953, 4.786], [3.278, 6.823, 1.795], [1.746, 0.39, 2.323], [10.384, 6.22, 6.63], [2.588, 5.571, 6.907], [5.117, 8.016, 5.76], [0.635, 8.034, 5.228], [4.028, 10.49, 1.523], [4.074, 1.373, 5.748], [4.376, 8.498, 9.127], [8.326, 4.71, 5.122], [3.727, 10.245, 6.636]], "Si": [[5.422, 9.781, 1.14], [4.227, 11.083, 5.338], [5.909, 2.446, 2.498], [8.101, 3.507, 9.166], [10.288, 5.008, 10.471], [3.895, 5.711, 2.775], [8.513, 5.984, 4.176], [6.778, 10.966, 3.547], [1.231, 3.24, 10.442], [4.544, 2.893, 5.34], [11.144, 6.571, 5.249], [8.671, 0.455, 8.293], [10.575, 7.591, 0.672], [6.322, 7.328, 11.006], [10.15, 4.835, 7.485], [5.32, 4.823, 9.861], [7.372, 10.041, 10.395], [6.846, 5.26, 1.938], [2.311, 10.441, 7.51], [2.858, 8.178, 9.479], [2.797, 10.481, 2.566], [0.161, 0.346, 2.831], [2.173, 7.85, 1.249], [6.697, 7.726, 5.816], [2.687, 5.197, 8.492], [0.138, 9.617, 5.348], [8.453, 10.241, 5.799], [3.774, 3.428, 0.937], [2.491, 5.093, 5.353], [9.855, 9.82, 0.808]], "Zn": [[6.961, 4.718, 6.479], [5.177, 7.63, 7.734]]}}, "structure_relaxed_by_dft": {"cubic_cell_side_angstrom": 11.231, "positions_angstrom": {"Na": [[10.08, 2.116, 0.807], [3.069, 8.223, 4.92], [10.014, 3.017, 4.793], [3.977, 1.99, 8.184], [0.627, 10.959, 9.904], [0.322, 1.721, 7.884]], "O": [[8.54, 10.471, 0.111], [2.475, 8.434, 11.036], [6.369, 9.775, 2.436], [9.014, 3.906, 10.418], [7.442, 7.179, 4.478], [1.765, 3.934, 9.001], [4.659, 4.413, 0.024], [7.321, 8.363, 10.272], [6.718, 6.595, 7.011], [10.771, 3.551, 6.854], [10.124, 0.087, 8.571], [5.503, 5.709, 2.712], [0.308, 1.96, 10.205], [1.961, 9.11, 8.476], [9.54, 8.441, 1.714], [3.045, 3.572, 5.216], [7.403, 9.08, 6.278], [2.532, 2.888, 0.062], [8.49, 4.479, 7.874], [10.758, 1.76, 3.133], [4.675, 2.158, 1.429], [6.526, 3.82, 9.482], [10.63, 5.356, 8.934], [5.63, 6.373, 9.755], [8.302, 0.335, 6.632], [6.953, 6.068, 0.537], [6.782, 1.093, 2.725], [1.178, 10.337, 6.319], [5.325, 8.154, 0.69], [8.197, 10.591, 4.192], [9.785, 6.329, 0.006], [7.499, 10.7, 8.922], [3.314, 4.256, 2.239], [10.752, 8.93, 10.974], [9.895, 9.534, 5.906], [0.973, 5.395, 4.86], [0.148, 10.394, 3.938], [5.997, 10.523, 11.09], [0.31, 4.369, 11.193], [0.707, 7.084, 1.28], [3.41, 5.967, 4.301], [5.472, 3.506, 6.436], [4.173, 4.57, 8.674], [3.29, 10.5, 4.111], [2.085, 8.992, 2.39], [10.01, 6.576, 4.065], [2.452, 6.559, 9.259], [10.622, 10.996, 1.482], [8.228, 5.557, 2.613], [2.284, 0.529, 8.303], [6.795, 3.599, 1.807], [8.182, 1.963, 8.734], [5.265, 2.878, 3.88], [5.728, 10.904, 4.771], [3.266, 6.793, 1.788], [1.745, 0.41, 2.314], [10.36, 6.219, 6.606], [2.572, 5.553, 6.882], [5.086, 7.996, 5.735], [0.668, 8.018, 5.211], [4.015, 10.442, 1.526], [4.072, 1.362, 5.75], [4.364, 8.48, 9.124], [8.323, 4.713, 5.097], [3.724, 10.197, 6.637]], "Si": [[5.401, 9.724, 1.131], [4.226, 11.034, 5.339], [5.9, 2.419, 2.474], [8.076, 3.498, 9.13], [10.247, 5.001, 10.447], [3.889, 5.68, 2.761], [8.495, 5.986, 4.141], [6.767, 10.903, 3.525], [1.207, 3.217, 10.404], [4.535, 2.876, 5.321], [11.119, 6.564, 5.221], [8.65, 0.453, 8.247], [10.516, 7.569, 0.697], [6.296, 7.291, 10.937], [10.118, 4.836, 7.462], [5.291, 4.788, 9.818], [7.343, 10.006, 10.338], [6.838, 5.23, 1.907], [2.308, 10.408, 7.504], [2.842, 8.151, 9.465], [2.784, 10.45, 2.568], [0.162, 0.368, 2.828], [2.148, 7.819, 1.267], [6.668, 7.707, 5.792], [2.663, 5.17, 8.464], [0.153, 9.595, 5.336], [8.435, 10.201, 5.77], [3.753, 3.401, 0.932], [2.484, 5.069, 5.329], [9.81, 9.803, 0.81]], "Zn": [[6.942, 4.716, 6.446], [5.158, 7.618, 7.718]]}}, "run_times": ["melt and quench on the learned potential PET-MAD-S 1.6 (with VASP's single points, to correct its pressure), 6 runs (97 to 103 atoms): 7,587 to 8,446 s each on 4 vCPUs (AMD EPYC).", "r²SCAN+rVV10 relaxation in VASP, 6 runs (97 to 103 atoms): 461 to 1,259 s each on 16 vCPUs (AMD EPYC, Intel Xeon).", "r²SCAN response to a field in VASP, 4 runs (97 to 103 atoms): 1,362 to 1,969 s each on 16 vCPUs (AMD EPYC, Intel Xeon).", "r²SCAN+rVV10 force constants in VASP, 4 runs (97 to 103 atoms): 1,179 to 1,460 s each on 16 vCPUs (AMD EPYC, Intel Xeon).", "r²SCAN+rVV10 elastic constants in VASP, 6 runs (97 to 103 atoms): 1,541 to 2,116 s each on 16 vCPUs (AMD EPYC, Intel Xeon).", "HSE06 levels in VASP, 4 runs (97 to 103 atoms): 175 to 893 s each on 16 vCPUs (AMD EPYC, Intel Xeon).", "r²SCAN optical spectrum in VASP, 4 runs (97 to 103 atoms): 430 to 889 s each on 16 vCPUs (AMD EPYC, Intel Xeon).", "r²SCAN response to a field in VASP (again, by damped steps, as the Born charges had missed their sum rule), 2 runs (97 to 100 atoms): 1,471 to 1,617 s each on 16 vCPUs (AMD EPYC, Intel Xeon)."]}